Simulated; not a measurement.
{"formula": "ZrAu2", "space_group": "I4/mmm", "property": "relaxed structure and ground state", "method": {"name": "r²SCAN+D4", "program": "dft", "in_general": "The crystal is relaxed with density functional theory in a plane-wave PAW code, using r²SCAN+D4, with spin. That is r²SCAN, a meta-GGA functional, with the D4 correction for dispersion forces. DFT starts from a learned potential's guess (PET-MAD or PET-OMat) where that lies near the starting structure, and from the starting structure too where the guess goes far. A few collinear magnetic orders are tried wherever a moment survives, and the relaxation keeps the starting symmetry unless such an order lowers it. All this is at 0 K, for perfectly ordered crystals, without zero-point energy, spin–orbit coupling or a Hubbard U. D4 adds an attraction between pairs of atoms, whose strength goes by their elements, their numbers of neighbours and their estimated charges, and a term for triples. For many elements the pairs' strength can change abruptly with the number of neighbours, which put steps of up to 40 meV per atom in the energies of their measured crystals as we scaled the cells. Such steps turned up with Be, Na, Mg, K, Ca, Cr, Mn, Fe, Co, Ni, Rb, Sr, Tc, Ru, Pd, In, Sn, Cs, Ba, Eu, Re, Os, Tl and Pb, though seldom with some of them. Smaller ones, of up to about 7 meV per atom, also turned up with some of the other elements, most often Mo and W."}, "structure": {"cell": {"a": 3.562, "c": 8.803}, "sites": [["Zr", "2a", 0, 0, 0], ["Au", "4e", 0, 0, 0.3317]], "relaxed_in": "r²SCAN+D4", "starting_structure": "a calculated one from the Materials Project", "before_relaxation": {"space_group": "I4/mmm", "cell": {"a": 3.57, "c": 8.831}, "sites": [["Zr", "2a", 0, 0, 0], ["Au", "4e", 0, 0, 0.3317]]}}, "values": {"volume_Å3_per_atom": 18.61, "density_g_per_cm3": 14.43, "formation_energy_eV_per_atom": -0.631, "band_gap_eV": 0.0, "magnetic_order": "antiferromagnetic", "net_spin_moment_μB_per_formula_unit": 0.0, "largest_atomic_spin_moment_μB": 0.21}, "notes_on_the_results": {"notes": ["Relaxed ZrAu₂: space group I4/mmm, 3 atoms in the primitive cell, 18.61 Å³ per atom, 14.43 g/cm³", "Neighbours: Zr has 10 Au at 2.92 Å and 4 Zr at 3.56 Å. Au has 5 Au (4 at 2.90 and 1 at 2.96 Å) and 5 Zr at 2.92 Å.", "Formation energy: −0.631 eV per atom, from ω-Zr (space group P6/mmm; r²SCAN+D4 puts this form 13 meV per atom lower than hcp Zr) and fcc Au (space group Fm-3m).", "Magnetism: undecided, since the lowest states are too close to rank with confidence. The results here are for one of them, which is antiferromagnetic, with no net moment. Spins are parallel out to 5.04 Å, and opposed in all of the Zr–Zr pairs at 5.07 Å and in none at 7.12 Å. The spins form alternating (001) layers, 4.4 Å apart. The moments within atomic spheres, whose radii are about 0.4 of each atom's shortest bond and so grow with it, are Zr ±0.21 μB. DFT often gives a metal weak moments that the real one lacks, so these may not be real.", "This is the lowest state found from six collinear starts. On the structure relaxed from parallel spins, rougher runs with fewer k-points give the states these energies in meV per Zr, by the share of Zr–Zr pairs that are opposed: this order (none at 5.04 Å and all at 5.07 Å), −4.0; parallel, 0; no moments, +10.2. With the full k-points, and relaxed only where that promised a gain, this state lies 1.3 meV per Zr below parallel spins. Relaxing this order promised next to no gain, so its structure is the one to which the parallel start relaxed.", "Band gap (r²SCAN+D4): none, so it is a metal. The density of states at the Fermi level, averaged over about 0.1 eV, is 0.34 per eV per atom."]}, "run_times": {"this_calculation": ["r²SCAN+D4 single point, 5 runs: from 4 s (3 atoms, 576 k-points, light settings) to 16 s (6 atoms, 288 k-points, spin-polarised, light settings) on 4 vCPUs (AMD EPYC), summing to 38 s.", "r²SCAN+D4 single point, 2 runs (spin-polarised): 8 s (6 atoms, 2,000 k-points) and 36 s (12 atoms, 144 k-points, light settings) on 16 vCPUs.", "r²SCAN+D4 relaxation (3 atoms, 600 k-points, spin-polarised, 6 steps): 9 s on 4 vCPUs (AMD EPYC).", "r²SCAN+D4 relaxation (3 atoms, 4,000 k-points, spin-polarised, 5 steps): 12 s on 16 vCPUs (Intel Xeon).", "r²SCAN+D4 single point (6 atoms, 288 k-points, spin-polarised, light settings): 20 s on 4 vCPUs (AMD EPYC).", "r²SCAN+D4 single point with band energies (6 atoms, 2,000 k-points, bands at 205 k-points, spin-polarised): 15 s on 16 vCPUs (AMD EPYC).", "Together these used 23 vCPU-minutes."]}}